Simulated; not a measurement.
{"formula": "Mg2SnSe4", "space_group": "Pnma", "property": "dielectric response", "method": {"name": "r²SCAN perturbation theory for the field, and r²SCAN+rVV10 finite displacements for the vibrations, at 0 K", "program": "dft", "known_error": "In our tests against measurements, in r²SCAN, electronic permittivities of main-group and closed-shell compounds were typically 4% too high (65 crystals), and static ones under 20 were 4% off (85, mostly measured at room temperature)."}, "notes": ["The indices and the reflectance, at normal incidence, hold well below the gap and above the vibrations, and the polarisability is by Clausius and Mossotti's relation. A single permittivity is a mean over directions, and the single index and the reflectance follow from the mean electronic permittivity. The principal indices are listed lowest first, and the birefringence is their spread.", "Tensors have x along a and y in the plane of a and b, and a Born tensor is that of the atom at its site's listed position, with a row for each direction of the field. An element's sites are numbered in the structure's order.", "The listed frequencies are harmonic, at Γ and transverse, with each degenerate set given once. Stability away from Γ wasn't calculated.", "The values leave out spin–orbit coupling.", "The remaining notes are on the crystal's structure and ground state.", "The gap in r²SCAN+rVV10 is typically 20 to 30% too narrow, by our tests.", "With spin–orbit coupling a gap in r²SCAN+rVV10 is usually too narrow, so it needn't be nearer the real one than the gap without."], "caution": "The crystal's structure or ground state is in some doubt; see the notes after the results.", "values": {"static_permittivity": 11.1, "electronic_permittivity": 6.18, "ionic_permittivity": 4.93, "refractive_index": 2.49, "principal_refractive_indices": [2.403, 2.408, 2.639], "birefringence": 0.236, "reflectance_below_the_gap": 0.182, "electronic_polarisability_Å3_per_formula_unit": 26.4, "static_permittivity_tensor": [[10.1, 0, 0], [0, 11.1, 0], [0, 0, 12.1]], "electronic_permittivity_tensor": [[5.77, 0, 0], [0, 5.8, 0], [0, 0, 6.97]], "born_charges_e": [{"site": "Mg1", "mean": 2.25, "tensor": [[1.87, -0.57, 0.23], [-0.43, 2.33, -0.32], [-0.26, 0.29, 2.56]]}, {"site": "Mg2", "mean": 2.59, "tensor": [[2.88, 0, 0.12], [0, 2.46, 0], [-0.19, 0, 2.44]]}, {"site": "Sn", "mean": 2.75, "tensor": [[2.34, 0, -0.04], [0, 2.56, 0], [0.05, 0, 3.37]]}, {"site": "Se1", "mean": -1.86, "tensor": [[-2.24, 0, 0.07], [0, -1.39, 0], [0.32, 0, -1.94]]}, {"site": "Se2", "mean": -1.82, "tensor": [[-1.52, 0, -0.04], [0, -1.43, 0], [-0.12, 0, -2.51]]}, {"site": "Se3", "mean": -1.96, "tensor": [[-1.66, 0.2, -0.04], [0.36, -2.26, 0.09], [-0.08, 0.3, -1.96]]}], "infrared_active_frequencies_cm-1": [45, 61, 68, 85, 86, 88, 90, 95, 108, 109, 112, 126, 135, 136, 170, 182, 185, 189, 190, 195, 195, 203, 213, 222, 233, 236, 246, 259, 267, 268, 268, 278, 283, 292, 309], "permittivity_that_each_adds": [0.0, 0.12, 0.0, 0.01, 0.02, 0.02, 0.09, 0.0, 0.11, 0.01, 0.03, 0.0, 0.2, 0.0, 0.53, 0.07, 0.23, 0.4, 0.28, 0.02, 0.04, 0.17, 0.13, 0.69, 0.63, 0.42, 0.17, 0.12, 0.02, 0.24, 0.02, 0.0, 0.0, 0.05, 0.08], "other_optical_frequencies_cm-1": [39, 52, 57, 60, 62, 63, 66, 68, 77, 79, 89, 102, 104, 105, 105, 107, 108, 109, 110, 111, 120, 120, 121, 141, 146, 152, 161, 171, 172, 184, 189, 193, 203, 204, 205, 224, 231, 233, 235, 240, 243, 253, 264, 265, 271, 279], "highest_polar_longitudinal_frequency_cm-1": 321}, "structure": {"cell": {"a": 13.61, "b": 7.88, "c": 6.517}, "sites": [["Mg", "4a", 0, 0, 0], ["Mg", "4c", 0.2314, 0.25, 0.5006], ["Sn", "4c", 0.4116, 0.25, 0.92], ["Se", "4c", 0.0782, 0.25, 0.7562], ["Se", "4c", 0.4076, 0.25, 0.3032], ["Se", "8d", 0.1694, 0.5018, 0.239]], "relaxed_in": "r²SCAN+rVV10", "starting_structure": "a calculated one from the Materials Project"}, "ground_state": {"method": "r²SCAN+rVV10", "program": "dft", "energy_above_hull_meV_per_atom": 11, "magnetic_order": "none"}, "notes_on_the_results": {"notes": ["Of the 4.93 that the ions add to the mean permittivity, 0.69 comes from the vibration at 222 cm⁻¹ (kinetic energy 67% Mg and 29% Se), 0.63 from that at 233 cm⁻¹ (76% Mg and 22% Se) and 0.53 from that at 170 cm⁻¹ (72% Mg and 27% Se). The lowest vibration that adds 0.1 or more is at 61 cm⁻¹ (72% Se, 16% Mg and 12% Sn), and adds 0.12. The polar vibrations' mean frequency, weighted by what each adds and taken over inverse squares, is 169 cm⁻¹.", "The lowest optical vibration's kinetic energy is 64% Se and 28% Sn, and the highest one's 90% Mg.", "The structure's symmetry forbids piezoelectricity.", "The remaining notes are on the crystal's structure and ground state.", "The ground state's band edges weren't searched for again with spin–orbit coupling, so its gap with that may be too wide."]}, "run_times": {"this_property": ["r²SCAN+rVV10 finite-difference Γ-point phonons with their ground state (28 atoms, 24 k-points): 4.7 min on 16 vCPUs (AMD EPYC).", "r²SCAN DFPT permittivity and Born charges with their ground state (28 atoms, 24 k-points, further k-points of its own for the field's response): 13 min on 4 vCPUs (Intel Xeon 6975P-C).", "Together these used 2.1 vCPU-hours."]}}